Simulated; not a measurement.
{"formula": "C14H18N3OP", "space_group": "Cmc2_1", "property": "band gap", "method": {"name": "HSE06, without phonons or spin–orbit coupling, but for the values that name the coupling", "program": "dft", "known_error": "In our tests on crystals of molecules or rare-gas atoms, HSE06's gap was 2 to 4.6 eV narrower than our G₀W₀'s and 3.8 narrower than one measured band gap, though 0.3 above one edge of absorption."}, "notes": ["Coordinates of k are in the reciprocal axes of the conventional cell."], "values": {"band_gap_eV": 4.29, "gap_type": "indirect", "valence_top_at": "Γ", "conduction_bottom_at": "zone-boundary point k = (1, 0, 0)", "least_direct_gap_eV": 4.37, "least_direct_gap_at": "zone-boundary point k = (1, 0, 0)", "band_gap_with_spin_orbit_eV": 4.29}, "structure": {"cell": {"a": 15.284, "b": 10.666, "c": 8.041}, "sites": [["C", "4a", 0, 0.1215, 0], ["C", "4a", 0, 0.2242, 0.273], ["C", "8b", 0.1565, 0.163, 0.6232], ["C", "8b", 0.1688, 0.4155, 0.0999], ["C", "8b", 0.1853, 0.0575, 0.7094], ["C", "8b", 0.1973, 0.3088, 0.0144], ["C", "8b", 0.2159, 0.2288, 0.5255], ["C", "8b", 0.2286, 0.4821, 0.1972], ["H", "4a", 0, 0.142, 0.8674], ["H", "4a", 0, 0.316, 0.3331], ["H", "8b", 0.0583, 0.0661, 0.03], ["H", "8b", 0.0584, 0.1736, 0.3143], ["H", "8b", 0.0672, 0.47, 0.671], ["H", "8b", 0.0894, 0.1949, 0.634], ["H", "8b", 0.141, 0.0049, 0.7882], ["H", "8b", 0.153, 0.2566, 0.9354], ["H", "8b", 0.1953, 0.3111, 0.4564], ["H", "8b", 0.2073, 0.4348, 0.7629], ["P", "4a", 0, 0.378, 0.0102], ["O", "4a", 0, 0.3668, 0.8254], ["N", "4a", 0, 0.2379, 0.0933], ["N", "8b", 0.0826, 0.4598, 0.0896]], "relaxed_in": "r²SCAN+rVV10", "starting_structure": "a measured one from the Crystallography Open Database"}, "ground_state": {"method": "r²SCAN+rVV10", "program": "dft", "energy_above_hull_meV_per_atom": 137, "band_gap_eV": 3.51, "magnetic_order": "none"}, "notes_on_the_results": {"notes": ["Spin–orbit coupling doesn't change the gap in r²SCAN on this structure, and so is taken not to change HSE06's."]}, "run_times": {"this_property": ["HSE06 single point with band energies (74 atoms, 8 k-points, bands at 3 k-points): 34 s on 16 vCPUs (Intel Xeon).", "r²SCAN single point, 2 runs (74 atoms): 19 s (16 k-points) and 29 s (72 k-points) on 16 vCPUs (Intel Xeon).", "r²SCAN single point with band energies, 3 runs (74 atoms, 16 k-points): from 14 s (bands at 10 k-points) to 32 s (bands at 32 k-points) on 16 vCPUs, summing to 78 s.", "r²SCAN+SOC single point with band energies (74 atoms, 16 k-points, with a search for the band edges over many further k-points): 3.2 min on 16 vCPUs (Intel Xeon).", "Together these used 93 vCPU-minutes.", "Of these, the runs added for a study of the band edges with spin–orbit coupling (methods run: r²SCAN, r²SCAN+SOC) used 84 vCPU-minutes.", "A calculation may also rest on runs that weren't added for it."]}}